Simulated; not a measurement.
{"formula": "KBCl4", "space_group": "P2_1/m", "property": "band gap", "method": {"name": "HSE06, without phonons or spin–orbit coupling, but for the values that name the coupling", "program": "dft"}, "notes": ["Coordinates of k are in the reciprocal axes of the conventional cell."], "caution": "The crystal's structure or ground state is in some doubt; see the notes after the results.", "structure": {"cell": {"a": 5.892, "b": 9.005, "c": 6.028, "beta": 98.04}, "sites": [["K", "2e", 0.1272, 0.25, 0.2257], ["B", "2e", 0.612, 0.25, 0.7283], ["Cl", "2e", 0.2978, 0.25, 0.7423], ["Cl", "2e", 0.6561, 0.25, 0.4289], ["Cl", "4f", 0.2545, 0.5832, 0.1261]], "relaxed_in": "r²SCAN+rVV10", "starting_structure": "a calculated one from the Open Quantum Materials Database"}, "values": {"band_gap_eV": 7.33, "gap_type": "indirect", "valence_top_at": "zone-boundary point k = (0.5, 0, −0.5)", "conduction_bottom_at": "Γ", "least_direct_gap_eV": 7.59, "least_direct_gap_at": "Γ", "band_gap_with_spin_orbit_eV": 7.33}, "ground_state": {"method": "r²SCAN+rVV10", "program": "dft", "energy_above_hull_meV_per_atom": 12, "band_gap_eV": 6.48, "magnetic_order": "none"}, "notes_on_the_results": {"notes": ["Spin–orbit coupling doesn't change the gap in r²SCAN on this structure, and so is taken not to change HSE06's.", "In r²SCAN the coupling makes the gap direct.", "The remaining notes are on the crystal's structure and ground state.", "The crystal lies 12 meV per atom above another structure of this formula, one from our own calculations in space group I-42m."], "on_the_method": {"known_error": "In our tests on 19 halides to which it gave over 6 eV, HSE06 was 2 eV narrower than the measured gap on average."}}, "run_times": {"this_property": ["HSE06 single point with band energies (12 atoms, 18 k-points, bands at 7 k-points): 14 s on 16 vCPUs (Intel Xeon).", "r²SCAN single point, 2 runs (12 atoms): 9 s (36 k-points) and 13 s (120 k-points) on 4 vCPUs (Intel Xeon).", "r²SCAN single point with band energies (12 atoms, 36 k-points, bands at 94 k-points): 7 s on 16 vCPUs (Intel Xeon).", "r²SCAN single point with band energies, 2 runs (12 atoms, 36 k-points): 9 s (bands at 10 k-points) and 14 s (bands at 22 k-points) on 4 vCPUs (Intel Xeon).", "r²SCAN+SOC single point with band energies (12 atoms, 36 k-points, with a search for the band edges over many further k-points): 16 s on 16 vCPUs (Intel Xeon).", "Together these used 13 vCPU-minutes.", "Of these, the runs added for a study of the band edges with spin–orbit coupling (methods run: r²SCAN, r²SCAN+SOC) used 9.1 vCPU-minutes.", "A calculation may also rest on runs that weren't added for it."]}}